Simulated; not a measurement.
{"what": "The passage of one Zr atom through monolayer 1H-MoS₂ with a vacancy of one Mo and all its six S neighbours.", "series": ["Metals through monolayer 1H-MoS₂ with a vacancy of one Mo and all its six S neighbours (the metal changes)", "Zr through openings in monolayer 1H-MoS₂ (the opening changes)"], "method": "Plane-wave PAW DFT in our DFT code, with a smooth cutoff about 450 eV, Gaussian smearing of 0.01 eV, a dipole correction and a search for lower electronic states at each minimum and top. Structures, and every value that names no other method, are from r²SCAN+rVV10 on Γ alone, at its own lattice constant. The values of HSE06+rVV10, rev-vdW-DF2, RPBE are single points at those structures, and not their own minima or saddles. HSE06's rVV10 has our DFT code's own fitted damping. RPBE has no dispersion. Each value under energies includes the change that r²SCAN+rVV10 gave on a Γ-centred 3×3 k-mesh. The periodic cell is neutral, with one guest, and the sheet free-standing, with no substrate, metal film or field. Energies are static, with no zero-point or thermal terms, and with collinear spin and no spin–orbit coupling.", "search": "The learned potential PET-MAD-S 1.6 proposed the structures: it dropped the atom on up to ten spots of each face (or of one, where they're alike) and put it at 16 random places in the sheet, all within 3.8 Å of the defect's middle, and relaxed 1 way through, of which 1 had its minima relaxed in DFT. The minima and tops given here were then relaxed in r²SCAN+rVV10, with every atom free and the cell fixed, the tops by a climbing elastic band. The atom was also dropped into the widest channel in r²SCAN+rVV10 itself. The path is the lowest over all those hops, which may be joined through copies by symmetry. Hops that looked far lower than the highest weren't climbed. No path was tried on which the atom stays behind in place of one of the sheet's, so a lower route may exist. The landings and the path were chosen on the coarser k-mesh. In choosing the deepest minimum, one more within 0.15 eV of the lowest was also compared on the finer one.", "lab_check": "The barriers are unchecked, as we found no measured one for a metal's passage through a known opening. Against related measurements, mostly on supported sheets or bulk crystals, r²SCAN+rVV10 missed two of our marks. Taking a top under the free atom's energy plus 0.3 eV as passable, it gave 4 of 5 reported outcomes (3 of them inferred with DFT's help), but not the only one that was blocked, Au at bilayer silica. For K on graphene it gave a binding 46% (0.46 eV) stronger, and a height just over 7% lower, than those on graphite, against marks of 25% and 7%. It met our marks on 6 bond lengths in graphene's holes (1.2% off on average; 4 are EXAFS fits of N-doped carbon powders) and on adatoms' sites and magnetism (5 of 6 right, but not Co's site).", "known_errors": "The search can miss a lower path or minimum. A second one, with other random starts and twice the effort, moved 5 of 58 random cases' barriers by over 0.1 eV: one down by 0.4 eV (53%), and four up by 8 to 14%. Another learned potential led DFT to a barrier over 0.1 eV lower in 2 of 27 (by 4 to 5%), and to such a deeper minimum in 1 of 28 (by 7% of its binding). Cells about twice as large moved 10 barriers by 0.05 eV on average (1.5% of their mean, but 45% of the smallest), and their binding energies by up to 7%, though the cases that depend most on the k-mesh weren't among them. In 4 cases VASP, on the same structures, differed by up to 0.02 eV in the barrier (at most 8%) and up to 0.13 eV in the binding energy (29% of that one).", "definitions": "A minimum counts if the guest has pulled none of the sheet's atoms from its place and lies within 4.6 Å of the defect's axis, or else only where no other was found. A landing is the lowest such one that an atom dropped from that side relaxed into, which can lie within the sheet, or at which the proposed paths stopped at over 2.1 Å from the middle on that side, if the way from there has the same top. A barrier is the path's top over that landing, so it leaves out the energy to get away again afterwards. The binding energy is the free atom's and the empty sheet's, less that of the deepest minimum that counts, which needn't lie on the path. A height is over the sheet's middle plane, as that lies about the atom. The solid metal is hcp Zr.", "doubts": ["Some of these results are doubtful; see the notes after them."], "empty_sheet": {"cell": "Mo26S48", "unstrained_lattice_constant_A": 3.172, "faces_are_alike": true, "widest_straight_channel_radius_to_the_nuclei_A": 3.09, "cell_moment_muB": {"r²SCAN+rVV10": 6.0, "HSE06+rVV10": 6.0, "rev-vdW-DF2": 6.0, "RPBE": 6.0}, "highest_filled_and_lowest_empty_level_from_the_upper_vacuum_eV": {"r²SCAN+rVV10": [-5.71, -5.42], "HSE06+rVV10": [-6.04, -5.33]}, "about": "This is the lowest form that was found from starts near the plain cut. One whose atoms have hopped to other sites could be lower.", "largest_move_as_the_opening_relaxed_A": 0.31}, "free_atom_moment_muB": {"r²SCAN+rVV10": 4.0, "HSE06+rVV10": 4.0, "rev-vdW-DF2": 2.0, "RPBE": 2.0}, "outcome": "In r²SCAN+rVV10 the opening holds the atom 5.7 eV more tightly than the perfect sheet does, so getting away costs more than passing.", "energies": {"barrier_from_above_eV": {"r²SCAN+rVV10": 0.44, "HSE06+rVV10": 0.23, "rev-vdW-DF2": 0.2, "RPBE": 0.41}, "binding_energy_eV": {"r²SCAN+rVV10": 8.61, "HSE06+rVV10": 8.59, "rev-vdW-DF2": 9.01, "RPBE": 8.31}, "top_over_the_free_atom_eV": {"r²SCAN+rVV10": -8.17, "HSE06+rVV10": -8.36, "rev-vdW-DF2": -8.81, "RPBE": -7.9}, "deepest_minimum_over_the_solid_metal_eV": {"r²SCAN+rVV10": -2.65}, "top_over_the_solid_metal_eV": {"r²SCAN+rVV10": -2.21}, "deepest_minimum_over_an_adatom_on_the_perfect_sheet_eV": {"r²SCAN+rVV10": -5.65, "HSE06+rVV10": -5.46, "rev-vdW-DF2": -5.61, "RPBE": -5.79}, "top_over_an_adatom_on_the_perfect_sheet_eV": {"r²SCAN+rVV10": -5.21, "HSE06+rVV10": -5.23, "rev-vdW-DF2": -5.41, "RPBE": -5.37}}, "agreement": {"barrier_from_above": "The 4 functionals span 0.24 eV (55% of r²SCAN+rVV10's value), and agree on the sign.", "binding_energy": "The 4 functionals span 0.70 eV (8% of r²SCAN+rVV10's value), and agree on the sign.", "top_over_the_free_atom": "The 4 functionals span 0.91 eV (11% of r²SCAN+rVV10's value), and agree on the sign."}, "rates": {"about": "log₁₀ of the passages a second of an atom at the upper landing, by Arrhenius's law with an assumed, and not calculated, attempt frequency of 10¹³ per second. It leaves out getting away on the far side, and the atom's leaving by easier ways.", "at_100_C": {"r²SCAN+rVV10": 7.1, "HSE06+rVV10": 9.9, "rev-vdW-DF2": 10.3, "RPBE": 7.5, "spread_in_decades": 3.2}, "at_400_C": {"r²SCAN+rVV10": 9.7, "HSE06+rVV10": 11.3, "rev-vdW-DF2": 11.5, "RPBE": 9.9, "spread_in_decades": 1.8}}, "landing_from_above": {"height_A": 0.87, "nearest_neighbours_A": {"S": [2.66, 2.66], "Mo": [3.03, 3.03, 3.07, 3.07, 3.16, 3.16]}, "guest_hirshfeld_moment_muB": 0.1, "guest_bader_charge_e": 1.57, "sheet_bonds_opened": ["Mo–S from 2.51 to 3.37 Å", "Mo–S from 2.51 to 3.37 Å"], "largest_move_of_a_sheet_atom_A": 0.87, "cell_moment_muB": {"r²SCAN+rVV10": 2.0, "HSE06+rVV10": 0.0, "rev-vdW-DF2": 2.0, "RPBE": 2.0}, "highest_filled_and_lowest_empty_level_from_the_upper_vacuum_eV": {"r²SCAN+rVV10": [-5.74, -5.59], "HSE06+rVV10": [-6.01, -5.43]}}, "top_of_the_path": {"height_A": 0.17, "nearest_neighbours_A": {"Mo": [2.99, 2.99, 3.0, 3.01, 3.02, 3.02]}, "guest_hirshfeld_moment_muB": 0.15, "guest_bader_charge_e": 1.18, "largest_move_of_a_sheet_atom_A": 0.14, "cell_moment_muB": {"r²SCAN+rVV10": 2.0, "HSE06+rVV10": 2.0, "rev-vdW-DF2": 2.0, "RPBE": 2.0}, "highest_filled_and_lowest_empty_level_from_the_upper_vacuum_eV": {"r²SCAN+rVV10": [-5.89, -5.77], "HSE06+rVV10": [-6.19, -5.69]}, "energy_of_bending_the_sheet_alone_eV": 0.26}, "path": {"about": "From above to below, in r²SCAN+rVV10, without the finer mesh. Energies count from the landing from above, and the images' include the smearing's entropy.", "steps": [{"minimum_eV": 0.0, "height_A": 0.87, "nearest_neighbours_A": {"S": [2.66, 2.66], "Mo": [3.03, 3.03, 3.07, 3.07, 3.16, 3.16]}}, {"hop": "climbed", "top_eV": 0.53, "images_height_A": [0.87, 0.87, 0.17, -0.84, -0.87], "images_eV": [0.0, 0.07, 0.53, 0.09, 0.0], "images_cell_moment_muB": [2.0, 2.0, 2.0, 2.0, 2.0]}, {"minimum_eV": 0.0, "height_A": -0.87, "nearest_neighbours_A": {"S": [2.66, 2.66], "Mo": [3.03, 3.03, 3.07, 3.07, 3.16, 3.16]}}], "crosses_this_far_from_the_axis_A": 0.0}, "structures": {"about": "Cartesian positions in Å, from r²SCAN+rVV10, of the guest and of 24 of the sheet's atoms about its way.", "cell": [[14.276, 8.242, 0.0], [-14.276, 8.242, 0.0], [0.0, 0.0, 17.0]], "empty": ["Mo 3.09 -0.19 0.00", "S 4.68 -0.92 1.57", "S 4.68 -0.92 -1.57", "S -2.93 1.67 1.52", "S -2.93 1.67 -1.52", "Mo -1.41 2.75 0.00", "S -1.55 4.52 1.56", "S -1.55 4.52 -1.56", "Mo 1.41 2.75 0.00", "S 2.93 1.67 1.52", "S 2.93 1.67 -1.52", "S 1.55 4.52 1.56", "S 1.55 4.52 -1.56", "Mo -1.73 -2.60 0.00", "S 0.00 -3.36 1.51", "S 0.00 -3.36 -1.51", "Mo 1.73 -2.60 0.00", "S 3.16 -3.60 1.57", "S 3.16 -3.60 -1.57", "S -3.16 -3.60 1.57", "S -3.16 -3.60 -1.57", "S -4.68 -0.92 1.57", "S -4.68 -0.92 -1.56", "Mo -3.09 -0.19 0.00"], "landing_from_above": ["Zr -0.04 -0.02 0.89", "Mo 2.97 -0.17 -0.07", "S 4.61 -0.90 1.51", "S 4.66 -0.93 -1.58", "S -2.20 1.26 1.76", "S -2.92 1.68 -1.50", "Mo -1.29 2.63 -0.03", "S -1.54 4.42 1.52", "S -1.54 4.47 -1.57", "Mo 1.34 2.65 -0.07", "S 2.71 1.56 1.57", "S 2.93 1.69 -1.58", "S 1.52 4.44 1.51", "S 1.53 4.50 -1.59", "Mo -1.63 -2.44 -0.03", "S -0.01 -2.53 1.77", "S 0.00 -3.37 -1.50", "Mo 1.63 -2.43 -0.03", "S 3.06 -3.54 1.52", "S 3.10 -3.57 -1.57", "S -3.07 -3.55 1.52", "S -3.13 -3.57 -1.56", "S -4.61 -0.88 1.52", "S -4.65 -0.92 -1.56", "Mo -2.93 -0.19 -0.04"], "top_of_the_path": ["Zr -0.02 0.00 0.17", "Mo 3.00 -0.13 -0.01", "S 4.64 -0.90 1.55", "S 4.64 -0.91 -1.56", "S -2.92 1.68 1.56", "S -2.92 1.68 -1.55", "Mo -1.39 2.66 0.01", "S -1.53 4.47 1.56", "S -1.53 4.46 -1.55", "Mo 1.39 2.66 -0.01", "S 2.91 1.68 1.56", "S 2.93 1.69 -1.55", "S 1.54 4.47 1.55", "S 1.53 4.47 -1.56", "Mo -1.62 -2.52 0.00", "S 0.00 -3.37 1.56", "S 0.00 -3.37 -1.55", "Mo 1.61 -2.53 0.01", "S 3.11 -3.57 1.56", "S 3.10 -3.56 -1.55", "S -3.11 -3.56 1.55", "S -3.11 -3.56 -1.56", "S -4.64 -0.91 1.55", "S -4.64 -0.91 -1.55", "Mo -3.00 -0.14 0.00"]}, "notes_on_the_results": {"doubts": ["The program couldn't confirm that the top is a first-order saddle.", "The finer k-mesh moved r²SCAN+rVV10's barrier from 0.53 to 0.44 eV, so it probably depends on the cell's size too."]}, "run_times": ["relaxation with r²SCAN+rVV10 in our DFT code (3 atoms): 6 s on 8 vCPUs (AMD EPYC).", "starting structures, relaxed by the learned potential PET-MAD-S 1.6 (74 atoms): 49 s on 4 vCPUs (AMD EPYC).", "r²SCAN+rVV10 relaxations in our DFT code, with searches for lower electronic states, 23 runs (74 to 75 atoms): 299 to 2,069 s each on 16 vCPUs (AMD EPYC, Intel Xeon).", "a search for resting places and paths, by the learned potential PET-MAD-S 1.6 (75 atoms): 122 s on 8 vCPUs (Intel Xeon).", "r²SCAN+rVV10 climbing elastic band in our DFT code, with a search for lower electronic states at its top, 2 runs (75 atoms): 1,993 to 2,702 s each on 16 vCPUs (Intel Xeon).", "single points in our DFT code, with searches for lower electronic states, by r²SCAN+rVV10, rev-vdW-DF2, RPBE, 5 runs (1 to 75 atoms): 116 to 5,127 s each on 16 vCPUs (AMD EPYC, Intel Xeon, Intel Xeon 6975P-C).", "HSE06+rVV10 single point in our DFT code, started from r²SCAN+rVV10's, with searches for lower electronic states, 2 runs (75 atoms): 95 to 108 s each on one H100.", "single points in our DFT code, with searches for lower electronic states, by r²SCAN+rVV10 (74 atoms): 261 s on 16 vCPUs (AMD EPYC).", "HSE06+rVV10 single point in our DFT code, started from r²SCAN+rVV10's, with searches for lower electronic states, 2 runs (1 to 74 atoms): 15 to 161 s each on one H200.", "r²SCAN+rVV10 single points of the free atom in our DFT code, from 2 starts of its spin, with searches for lower electronic states (1 atoms): 251 s on 8 vCPUs (Intel Xeon).", "rev-vdW-DF2 single points of the free atom in our DFT code, from 2 starts of its spin, with searches for lower electronic states (1 atoms): 97 s on 8 vCPUs (AMD EPYC).", "RPBE single points of the free atom in our DFT code, from 2 starts of its spin, with searches for lower electronic states (1 atoms): 145 s on 8 vCPUs (Intel Xeon).", "HSE06+rVV10 single points of the free atom in our DFT code, from 2 starts of its spin, with searches for lower electronic states (1 atoms): 185 s on 8 vCPUs (AMD EPYC).", "r²SCAN+rVV10 relaxation of the solid metal in our DFT code (2 atoms): 18 s on 8 vCPUs (Intel Xeon)."]}